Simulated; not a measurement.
{"material": "amorphous In₀.₆Sc₀.₄O₁.₅ on GaN", "family": "amorphous insulators on GaN and silicon carbide", "design": {"channel": "GaN", "host": "In", "guest": "Sc", "share": 0.4, "nitrogen": 0}, "what": "one cell of amorphous In₀.₆Sc₀.₄O₁.₅", "formula": "In28Sc18O69", "method": "Quenched from the melt with the learned potential PET-MAD, which also gave the vibrations, and relaxed with its cell in r²SCAN (our DFT code). The gap with vibrations is from one snapshot, so its difference from the gap at rest is noisy. A gap is at Γ. It passes over one filled level for every 20 anions, and up to as many empty ones that are spread over fewer than ten atoms. The optical permittivity is from r²SCAN in VASP.", "check_against_measurements": {"summary": "Barriers for holes were compared with 18 photoemission values from three groups, mostly of simple oxides on GaN. A change of insulator within one group's values was 0.63 eV off, against 1.03 eV for predicting no change, but among the metal oxides alone it was hardly better than predicting no change. Barriers for electrons failed the same check (1.6 eV off, no better than no change), and oxynitrides, the interface's own dipole and the other properties are unchecked.", "properties": {"barrier for holes": {"bar": "missed, with an error in a change of 0.63 eV, where 0.5 was allowed and predicting no change gives 1.03", "least_change_taken_as_resolved": "0.65 eV"}}, "failed": {"barrier for electrons": "an error in a change of 1.63 eV, against a bar of 0.50 and 1.60 for predicting no change"}}, "known_limit": "Against 12 measured cases on GaN and SiC, ten of this method's conduction edges were within about 0.8 eV, as often high as low. MgO's was about 3 eV too low, and that of an oxide of Al and Ti 1.5 eV too high. So a change in the barrier for electrons between insulators was no better than predicting none.", "caveats": ["By our own rule, a cell is partly crystallised if its cations' strongest Bragg peak is over half a perfect crystal's. Glassy ones have 0.15 to 0.4 of it, and some lie between.", "The hybrid's gaps of these glasses can miss those of real films by about 2 eV either way. Silica's is 9.9 eV against a measured 8.9 (Afanas'ev and Stesmans, 2000), and MgO's barriers on GaN are 2.3 eV for holes and 0.1 for electrons, against a measured 1.2 and 2.8 (Supardan and colleagues, 2019)."], "quench_ps": 13.8, "partly_crystallised": false, "density_g_cm3": 5.481, "optical_permittivity_zz": 4.217, "gap_ev": {"r2scan": 2.221, "hse06": 3.184, "dielectric_dependent_pbe0": 3.8, "dielectric_dependent_pbe0_with_vibrations": 3.589}, "cations": {"In": {"anions_around": 5.5, "median_bond_angstrom": 2.159}, "Sc": {"anions_around": 5.722, "median_bond_angstrom": 2.105}}, "largest_force_left_ev_angstrom": 0.038, "structure_from_learned_potential": {"lattice_angstrom": [[11.584, 0.0, 0.0], [0.0, 11.584, 0.0], [0.0, 0.0, 11.584]], "sites_fractional": [["In", 0.7221, 0.207, 0.3956], ["O", 0.2878, 0.3293, 0.8165], ["O", 0.5625, 0.2963, 0.4218], ["O", 0.0135, 0.6794, 0.8122], ["O", 0.6882, 0.1439, 0.5648], ["O", 0.3092, 0.8528, 0.713], ["In", 0.5091, 0.8342, 0.0749], ["In", 0.3731, 0.3992, 0.1597], ["O", 0.5351, 0.2387, 0.7938], ["Sc", 0.9131, 0.4684, 0.2194], ["O", 0.3306, 0.0666, 0.7982], ["O", 0.6784, 0.5801, 0.4643], ["Sc", 0.5695, 0.9543, 0.3364], ["Sc", 0.258, 0.9218, 0.8678], ["Sc", 0.7115, 0.7627, 0.8894], ["O", 0.8546, 0.767, 0.9949], ["O", 0.2442, 0.0218, 0.016], ["Sc", 0.4014, 0.6273, 0.9758], ["O", 0.7508, 0.8422, 0.5499], ["O", 0.8933, 0.9762, 0.1229], ["In", 0.8949, 0.0135, 0.3007], ["In", 0.6679, 0.5168, 0.0599], ["O", 0.2395, 0.9311, 0.5109], ["O", 0.7034, 0.0846, 0.8232], ["In", 0.7568, 0.7111, 0.3381], ["In", 0.0439, 0.702, 0.39], ["O", 0.2573, 0.4137, 0.5444], ["O", 0.2945, 0.0975, 0.2921], ["O", 0.091, 0.1819, 0.9405], ["O", 0.0802, 0.0668, 0.209], ["O", 0.0471, 0.7819, 0.5727], ["O", 0.2506, 0.5312, 0.2262], ["O", 0.9152, 0.0564, 0.643], ["O", 0.5795, 0.6787, 0.0164], ["In", 0.4013, 0.198, 0.4044], ["Sc", 0.8994, 0.4062, 0.7285], ["O", 0.1039, 0.9526, 0.7804], ["O", 0.0023, 0.6255, 0.1273], ["O", 0.4338, 0.7128, 0.5759], ["In", 0.9483, 0.3025, 0.9959], ["In", 0.6082, 0.7315, 0.5404], ["O", 0.7802, 0.2138, 0.0185], ["Sc", 0.4537, 0.3993, 0.8448], ["O", 0.0149, 0.4536, 0.8653], ["O", 0.0208, 0.3389, 0.1576], ["O", 0.0844, 0.8516, 0.0216], ["In", 0.0712, 0.963, 0.5993], ["In", 0.2343, 0.7521, 0.5839], ["O", 0.8919, 0.1819, 0.3619], ["O", 0.8451, 0.4494, 0.0522], ["In", 0.7727, 0.0366, 0.9971], ["In", 0.3849, 0.0022, 0.6125], ["In", 0.3849, 0.5332, 0.585], ["Sc", 0.8781, 0.7309, 0.6343], ["O", 0.7788, 0.3902, 0.3539], ["In", 0.4612, 0.7646, 0.7572], ["O", 0.2407, 0.6031, 0.6853], ["O", 0.4707, 0.0279, 0.449], ["Sc", 0.3636, 0.0788, 0.1264], ["In", 0.1787, 0.9663, 0.3361], ["In", 0.1502, 0.233, 0.2319], ["O", 0.4475, 0.1398, 0.9928], ["In", 0.9965, 0.2005, 0.5025], ["O", 0.1201, 0.2836, 0.4005], ["O", 0.2249, 0.6519, 0.4312], ["O", 0.7588, 0.5799, 0.2181], ["O", 0.3197, 0.3323, 0.3158], ["O", 0.8919, 0.2584, 0.8218], ["O", 0.3935, 0.4586, 0.9974], ["O", 0.1115, 0.1643, 0.6457], ["O", 0.8237, 0.8401, 0.7668], ["O", 0.5904, 0.7834, 0.3569], ["O", 0.4518, 0.5859, 0.8185], ["O", 0.4799, 0.9637, 0.1889], ["O", 0.5366, 0.9442, 0.705], ["O", 0.5481, 0.4517, 0.1877], ["In", 0.5748, 0.2712, 0.6193], ["O", 0.0313, 0.0124, 0.4312], ["Sc", 0.951, 0.8041, 0.133], ["Sc", 0.6076, 0.4618, 0.3494], ["Sc", 0.272, 0.1918, 0.9268], ["O", 0.5114, 0.4366, 0.6668], ["O", 0.9506, 0.3626, 0.5747], ["Sc", 0.996, 0.1234, 0.7886], ["Sc", 0.1872, 0.4435, 0.3888], ["O", 0.7095, 0.0445, 0.31], ["O", 0.2795, 0.246, 0.1], ["O", 0.6188, 0.4171, 0.9102], ["O", 0.7551, 0.5927, 0.8894], ["O", 0.6315, 0.706, 0.7288], ["O", 0.0192, 0.5168, 0.3575], ["O", 0.9321, 0.0191, 0.9115], ["O", 0.401, 0.8213, 0.925], ["In", 0.8533, 0.4898, 0.4871], ["In", 0.1803, 0.6771, 0.1263], ["O", 0.1262, 0.803, 0.2603], ["O", 0.7277, 0.3669, 0.7122], ["Sc", 0.0625, 0.029, 0.0419], ["O", 0.4534, 0.5317, 0.4109], ["In", 0.9774, 0.8473, 0.8661], ["O", 0.8918, 0.8225, 0.2971], ["In", 0.7394, 0.9933, 0.6616], ["In", 0.3696, 0.6483, 0.3136], ["Sc", 0.6608, 0.5266, 0.7582], ["In", 0.2482, 0.2755, 0.6525], ["O", 0.8853, 0.6661, 0.4647], ["O", 0.3692, 0.7231, 0.1518], ["O", 0.2246, 0.6365, 0.9581], ["O", 0.639, 0.9147, 0.9712], ["In", 0.9231, 0.5897, 0.9581], ["Sc", 0.1479, 0.5695, 0.8222], ["O", 0.3914, 0.1907, 0.5854], ["Sc", 0.7068, 0.2637, 0.8603], ["In", 0.5206, 0.0607, 0.8496], ["O", 0.832, 0.563, 0.6659]]}, "structure_after_r2scan": {"lattice_angstrom": [[11.493, 0.047, 0.081], [0.047, 11.525, 0.081], [0.081, 0.081, 11.731]], "sites_fractional": [["In", 0.7211, 0.2074, 0.3964], ["O", 0.2827, 0.3351, 0.8175], ["O", 0.5619, 0.3, 0.4208], ["O", 0.0201, 0.6752, 0.8199], ["O", 0.6889, 0.1468, 0.5655], ["O", 0.3092, 0.8545, 0.7136], ["In", 0.5081, 0.8337, 0.0725], ["In", 0.3714, 0.399, 0.1588], ["O", 0.5329, 0.241, 0.7909], ["Sc", 0.9097, 0.465, 0.2234], ["O", 0.3289, 0.0714, 0.7999], ["O", 0.6797, 0.5795, 0.4664], ["Sc", 0.5702, 0.9561, 0.332], ["Sc", 0.2591, 0.9249, 0.8671], ["Sc", 0.7114, 0.7623, 0.8869], ["O", 0.8518, 0.7671, 0.9931], ["O", 0.2432, 0.0218, 0.016], ["Sc", 0.4035, 0.6262, 0.9772], ["O", 0.7512, 0.8455, 0.5522], ["O", 0.8902, 0.9777, 0.1228], ["In", 0.8975, 0.0149, 0.2993], ["In", 0.666, 0.5132, 0.0578], ["O", 0.2429, 0.9299, 0.5114], ["O", 0.7029, 0.0846, 0.8219], ["In", 0.7597, 0.7102, 0.3385], ["In", 0.0469, 0.701, 0.3906], ["O", 0.2578, 0.4099, 0.5422], ["O", 0.2949, 0.0978, 0.2916], ["O", 0.0887, 0.1807, 0.9412], ["O", 0.0783, 0.0624, 0.2096], ["O", 0.0482, 0.782, 0.5764], ["O", 0.2465, 0.5325, 0.2251], ["O", 0.9155, 0.0579, 0.6448], ["O", 0.5808, 0.6769, 0.0158], ["In", 0.4008, 0.1995, 0.4042], ["Sc", 0.9012, 0.4097, 0.7291], ["O", 0.1047, 0.9528, 0.7806], ["O", 0.9999, 0.6264, 0.1282], ["O", 0.4344, 0.7133, 0.5779], ["In", 0.946, 0.3034, 0.9952], ["In", 0.6096, 0.733, 0.5395], ["O", 0.7779, 0.2139, 0.0144], ["Sc", 0.4528, 0.4005, 0.8438], ["O", 0.0154, 0.4493, 0.8699], ["O", 0.0151, 0.3352, 0.1574], ["O", 0.0837, 0.8484, 0.0248], ["In", 0.0733, 0.9639, 0.6005], ["In", 0.2346, 0.7508, 0.5883], ["O", 0.8929, 0.181, 0.3657], ["O", 0.8432, 0.4507, 0.057], ["In", 0.7706, 0.0358, 0.9955], ["In", 0.3873, 0.0016, 0.6095], ["In", 0.3842, 0.5324, 0.5768], ["Sc", 0.8769, 0.7339, 0.6321], ["O", 0.7815, 0.3907, 0.3562], ["In", 0.4608, 0.7632, 0.7564], ["O", 0.2445, 0.5994, 0.6887], ["O", 0.4726, 0.0294, 0.4463], ["Sc", 0.3622, 0.0792, 0.1253], ["In", 0.1809, 0.9647, 0.3384], ["In", 0.1458, 0.2305, 0.2327], ["O", 0.446, 0.1409, 0.9911], ["In", 0.9945, 0.1997, 0.5056], ["O", 0.1191, 0.2798, 0.3995], ["O", 0.2255, 0.6479, 0.4378], ["O", 0.7504, 0.5772, 0.2231], ["O", 0.3207, 0.3336, 0.3152], ["O", 0.8922, 0.2597, 0.8212], ["O", 0.3918, 0.456, 0.9963], ["O", 0.1123, 0.1631, 0.6464], ["O", 0.8265, 0.8399, 0.7666], ["O", 0.5946, 0.787, 0.3593], ["O", 0.459, 0.5859, 0.8224], ["O", 0.4804, 0.9624, 0.1862], ["O", 0.537, 0.9463, 0.704], ["O", 0.5477, 0.4478, 0.1854], ["In", 0.5735, 0.2743, 0.6174], ["O", 0.0317, 0.009, 0.4328], ["Sc", 0.9439, 0.8033, 0.1299], ["Sc", 0.6106, 0.4676, 0.3438], ["Sc", 0.2695, 0.1947, 0.9297], ["O", 0.5095, 0.4392, 0.666], ["O", 0.9533, 0.3638, 0.5768], ["Sc", 0.9951, 0.1223, 0.7889], ["Sc", 0.186, 0.4392, 0.3889], ["O", 0.7101, 0.0485, 0.3075], ["O", 0.2766, 0.2461, 0.1005], ["O", 0.6187, 0.4158, 0.9085], ["O", 0.7576, 0.5912, 0.8866], ["O", 0.6338, 0.7084, 0.727], ["O", 0.0173, 0.5153, 0.3569], ["O", 0.9327, 0.0161, 0.9123], ["O", 0.4023, 0.8222, 0.9231], ["In", 0.854, 0.4903, 0.4886], ["In", 0.1777, 0.6814, 0.1225], ["O", 0.137, 0.8003, 0.265], ["O", 0.729, 0.3697, 0.7116], ["Sc", 0.0608, 0.0282, 0.0431], ["O", 0.4549, 0.5374, 0.4053], ["In", 0.98, 0.8443, 0.8654], ["O", 0.8943, 0.8224, 0.2948], ["In", 0.7384, 0.9944, 0.6625], ["In", 0.361, 0.6494, 0.31], ["Sc", 0.6601, 0.5289, 0.7584], ["In", 0.2493, 0.2748, 0.6567], ["O", 0.8871, 0.6688, 0.4654], ["O", 0.3696, 0.7228, 0.1483], ["O", 0.2263, 0.6355, 0.9583], ["O", 0.6382, 0.9134, 0.9687], ["In", 0.9243, 0.5884, 0.9605], ["Sc", 0.1544, 0.5613, 0.8271], ["O", 0.3913, 0.1897, 0.5841], ["Sc", 0.7061, 0.2638, 0.8573], ["In", 0.5185, 0.0622, 0.8473], ["O", 0.834, 0.5656, 0.6652]]}, "run_times": ["r²SCAN and HSE06 on the channel's crystal in our DFT code (4 atoms): 11 s on 16 vCPUs (Intel Xeon).", "melt, quench and vibrations of the glass with PET-MAD, 6 runs (115 atoms): 2,616 to 2,950 s each on 4 vCPUs (AMD EPYC).", "r²SCAN relaxation of the glass in our DFT code, 6 runs (115 atoms): 189 to 421 s each on 16 vCPUs (AMD EPYC, Intel Xeon).", "levels of the glass in our DFT code, once with HSE06 and twice with dielectric-dependent PBE0, 6 runs (115 atoms): 357 to 938 s each on 16 vCPUs (AMD EPYC, Intel Xeon).", "melt and quench of the insulator on the channel with PET-MAD, 10 runs (297 atoms): 809 to 1,800 s each on 16 vCPUs (AMD EPYC, Intel Xeon).", "r²SCAN relaxation of the stack in our DFT code, 10 runs (387 atoms): 400 to 753 s each on 16 vCPUs (AMD EPYC, Intel Xeon)."]}